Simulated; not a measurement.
{"material": "amorphous Si₅₂Al₃₄La₁₄ oxynitride with 10% N", "nominal_atomic_percent": {"Al": 12.7, "La": 5.23, "N": 6.26, "O": 56.37, "Si": 19.43}, "how_its_cells_were_made": "The learned potential PET-MAD-S 1.6 cooled 6 melts of about 99 atoms (starting temperature 3800 to 4300 K) at 84 to 94 K/ps, with its pressure corrected to DFT's, to 45% of their starting temperature, and then to 300 K in a few ps. VASP, in r²SCAN+rVV10 without spin, then relaxed each glass's atoms and volume at 0 K. Springs kept the hot anions from pairing. So fast a quench leaves more disorder than a real glass has, and the composition may really crystallise or unmix.", "cell": "Number 2 of 6. One cell's values scatter about the glass's.", "atoms_in_the_cell": {"Al": 12, "La": 6, "N": 6, "O": 56, "Si": 19}, "structure": {"method": "A learned potential's quench, last relaxed in r²SCAN+rVV10 by our DFT code.", "cubic_cell_side_angstrom": 10.896, "positions_angstrom": {"Al": [[7.48, 8.42, 7.8], [1.34, 0.6, 4.07], [2.11, 4.2, 8.34], [3.69, 1.38, 8.15], [3.15, 7.44, 0.68], [5.4, 0.28, 2.41], [0.83, 8.94, 0.69], [8.89, 7.59, 1.76], [4.97, 8.83, 9.36], [10.43, 3.71, 7.19], [5.68, 8.75, 1.52], [5.56, 4.96, 0.89]], "La": [[2.55, 9.43, 6.95], [6.88, 3.35, 3.32], [1.4, 5.5, 5.09], [10.76, 6.82, 9.2], [1.2, 1.42, 10.01], [9.23, 0.11, 1.34]], "N": [[2.78, 1.84, 4.62], [8.78, 4.53, 7.34], [2.48, 2.68, 7.42], [2.82, 8.91, 4.53], [0.35, 3.11, 5.63], [4.79, 1.08, 6.59]], "O": [[0.55, 8.69, 7.73], [4.98, 9.45, 5.84], [5.4, 5.16, 2.7], [8.79, 8.29, 3.38], [4.48, 7.36, 1.97], [4.22, 7.81, 8.19], [5.03, 9.57, 3.1], [7.97, 1.9, 7.89], [1.15, 0.49, 5.89], [7.37, 4.6, 1.27], [3.44, 5.58, 0.52], [7.0, 4.95, 5.39], [5.45, 1.34, 3.83], [5.27, 3.25, 0.79], [9.41, 0.78, 10.03], [2.67, 3.01, 1.01], [1.5, 4.08, 9.98], [8.78, 2.82, 4.36], [5.03, 3.39, 5.23], [2.37, 0.21, 8.53], [1.92, 8.21, 1.95], [7.99, 2.12, 1.36], [9.56, 6.07, 2.09], [9.84, 3.79, 0.74], [5.91, 6.02, 10.45], [6.66, 10.32, 1.49], [1.04, 5.25, 1.29], [4.19, 0.89, 1.34], [9.7, 9.0, 5.74], [6.68, 8.25, 9.4], [4.43, 8.73, 0.1], [4.72, 5.69, 6.49], [3.33, 5.36, 8.63], [2.44, 6.9, 6.63], [10.46, 2.4, 8.37], [0.75, 10.05, 3.29], [9.83, 0.03, 7.52], [3.01, 5.81, 3.64], [7.09, 9.97, 7.11], [10.0, 8.59, 0.84], [0.67, 5.0, 7.62], [7.87, 3.56, 9.82], [9.13, 8.51, 8.3], [9.39, 6.37, 5.32], [5.13, 7.31, 4.38], [10.8, 4.18, 3.3], [0.41, 7.6, 4.13], [6.19, 3.83, 7.68], [7.2, 7.73, 1.07], [3.83, 2.0, 9.81], [0.7, 10.66, 0.54], [4.89, 10.31, 8.43], [7.38, 6.94, 6.96], [0.02, 1.56, 3.34], [1.68, 7.81, 10.47], [8.65, 6.53, 10.13]], "Si": [[3.7, 6.43, 7.53], [4.46, 6.33, 3.25], [5.68, 4.45, 6.27], [8.23, 3.48, 0.5], [10.36, 2.83, 4.17], [1.72, 2.06, 6.03], [5.59, 10.52, 6.94], [10.06, 9.37, 7.29], [9.72, 7.85, 4.6], [1.56, 8.67, 3.49], [7.7, 3.5, 8.21], [10.48, 4.82, 1.83], [4.47, 8.8, 4.44], [7.17, 7.0, 10.43], [4.42, 1.83, 5.06], [2.22, 4.5, 0.47], [8.18, 5.73, 6.28], [4.07, 2.24, 0.5], [9.32, 1.22, 8.48]]}}, "density": {"method": "The volume that VASP's r²SCAN+rVV10 gave after the learned potential's quench.", "known_error": "It was 4% from the measured density (root mean square) in 45 oxide glasses and dense films.", "g_per_cm3": 3.43}, "thermal_conductivity": {"method": "Calculated by the harmonic theory of Allen and Feldman, in r²SCAN+rVV10 without spin, by our plane-wave PAW DFT code. That relaxed the cell's atoms again at its volume, to 0.003 eV/Å, and found its force constants by perturbation theory, at 500 eV and Γ. They were interpolated to 4×4×4 wavevectors, with the long-ranged forces of the Born charges. A mode's diffusivity sums its couplings to the others by the heat flux, and we gave that sum's delta function a Gaussian's standard deviation of 1.4 meV, which is four spacings of the lower half of the modes. The modes have Bose–Einstein statistics, and the structure is frozen at every temperature. Anharmonicity, the long free paths of sound waves, any electrons' heat and a film's interfaces are left out.", "known_error": "It usually reads low, and it failed its check on films. For about 55 bulk oxide glasses at room temperature, it gave a median 0.8 of the measured value, and 0.65 to 1.1 for eight in ten. About a quarter of those were measured as diffusivities, which we multiplied by our own heat capacities. For 19 oxide and nitride films the median was 0.8 too, but that range was 0.5 to 1.6, and it predicted the changes between one laboratory's films no better than assuming none. In–Zn and In–Ga–Zn oxides read 0.45 to 0.75, and no oxide of Hf or Zr could be checked. Other temperatures are nearly unchecked, and the cold values can be much lower still, as Si₃N₄'s was at 100 K.", "at_300_k_w_per_m_k": 0.865, "along_x_y_and_z_at_300_k_w_per_m_k": [0.81, 0.951, 0.834], "by_temperature_w_per_m_k": {"100 K": 0.403, "150 K": 0.577, "200 K": 0.703, "250 K": 0.796, "300 K": 0.865, "400 K": 0.958, "500 K": 1.01, "600 K": 1.05}}, "dielectric_response": {"method": "Perturbation theory in r²SCAN+rVV10 by our DFT code, on a shifted 2×2×2 mesh, with the ions' part from the harmonic modes at Γ. One soft mode can dominate that part in a cell.", "known_error": "These weren't themselves checked against measurements. In 356 oxide cells both constants were a median 2% above those of a method in VASP, whose static constant erred by about 25% against measured oxides. That one was 1.6 to 1.8 times too high for five of nine films with much La or Zr, and only 0.4 to 0.6 of the four highest measured constants, those of Nb₂O₅, SrTa₂O₆, LaLuO₃ and a bismuth borate.", "electronic_dielectric_constant": 2.89, "static_dielectric_constant": 8.5, "mean_born_charges_e": {"Al": 2.75, "La": 3.96, "N": -2.16, "O": -1.87, "Si": 3.19}}, "run_times": ["r²SCAN+rVV10 relaxation, perturbation theory with a field and Allen–Feldman sums in our DFT code (99 atoms): 399 s on 16 vCPUs (AMD EPYC)."]}